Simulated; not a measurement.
{"formula": "Sn2S3", "space_group": "Pnma", "property": "electric field gradients and quadrupole couplings", "method": {"name": "r²SCAN+rVV10", "program": "dft", "known_error": "In our tests on 74 crystals, 83 quadrupole couplings of various elements lay typically 10% from the measured ones, and within 25% four times in five, though small ones can be far off."}, "notes": ["The gradients are for atoms at rest. Vzz is the tensor's principal value of largest size. A coupling is the size of eQVzz/h, for the isotope's tabulated quadrupole moment Q (Stone, IAEA, INDC(NDS)-0833, 2021). A site's number counts its element's sites in the structure's order.", "Spin–orbit coupling is left out, which can move the gradients at and beside Sn. In our tests it moved some heavy elements' by next to nothing, and Bi's in Bi₂Se₃ by over half."], "caution": "Some of these results are doubtful; see the notes after them.", "structure": {"cell": {"a": 8.974, "b": 3.758, "c": 14.083}, "sites": [["Sn", "4c", 0.0213, 0.25, 0.1683], ["Sn", "4c", 0.163, 0.25, 0.5517], ["S", "4c", 0.0199, 0.25, 0.3935], ["S", "4c", 0.1633, 0.25, 0.996], ["S", "4c", 0.2844, 0.25, 0.7122]], "relaxed_in": "r²SCAN+rVV10", "starting_structure": "a measured one from the Crystallography Open Database"}, "values": {"sites": {"Sn1": {"Vzz_1e21_V_per_m2": -14.4, "asymmetry": 0.62}, "Sn2": {"Vzz_1e21_V_per_m2": -3.72, "asymmetry": 0.64}, "S1": {"Vzz_1e21_V_per_m2": -4.46, "asymmetry": 0.32, "Vzz_axis": "at 69° to its shortest bond (to Sn)", "isotope": "33S", "quadrupole_coupling_size_MHz": 7.49, "highest_NQR_line_MHz": 3.81}, "S2": {"Vzz_1e21_V_per_m2": -5.35, "asymmetry": 0.99, "isotope": "33S", "quadrupole_coupling_size_MHz": 8.98, "highest_NQR_line_MHz": 5.17}, "S3": {"Vzz_1e21_V_per_m2": 5.29, "asymmetry": 0.35, "Vzz_axis": "at 25° to its shortest bond (to Sn)", "isotope": "33S", "quadrupole_coupling_size_MHz": 8.87, "highest_NQR_line_MHz": 4.53}}}, "ground_state": {"method": "r²SCAN+rVV10", "program": "dft", "energy_above_hull_meV_per_atom": 0, "magnetic_order": "none"}, "notes_on_the_results": {"notes": ["By Löwdin's projections, S1's p orbital along the axis of Vzz holds 1.61 electrons, and the two across it 1.48 each on average; S2's p orbital along the axis of Vzz holds 1.63 electrons, and the two across it 1.49 each on average; S3's p orbital along the axis of Vzz holds 1.42 electrons, and the two across it 1.58 each on average. These counts move charge from anions to cations, so they compare only between sites with like neighbours, and to about 0.03 electron. So small an imbalance says little about the gradient.", "Where the asymmetry is near 1, Vzz's sign and axis say little.", "The remaining notes are on the crystal's structure and ground state.", "At its size, the gap in r²SCAN+rVV10 is typically 20 to 40% too narrow, by our tests, and can be under half the real one."]}, "run_times": {"this_property": ["r²SCAN+rVV10 single point with electric field gradients (20 atoms, 84 k-points): 11 s on 16 vCPUs (AMD EPYC).", "r²SCAN+rVV10 single point (20 atoms, 84 k-points): 17 s on 16 vCPUs (AMD EPYC).", "Together these used 7.5 vCPU-minutes."]}}